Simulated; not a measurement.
{"formula": "CaMgSnF6", "space_group": "P312", "property": "band gap", "method": {"name": "HSE06, without phonons or spin–orbit coupling, but for the values that name the coupling", "program": "dft", "known_error": "In our tests on ten ionic halides to which it gave 4 to 6 eV, HSE06 was 1.1 to 2.6 eV narrower than the measured band gap."}, "notes": ["HSE06's band edges were sought on its k-mesh, at points where the ground state's bands lie at or near their edges, and where its own levels pointed to a narrower gap. So a place that symmetry doesn't fix is usually taken from those bands, and is only rough.", "The change that spin–orbit coupling makes to the gap is from HSE06 made self-consistent with it.", "Coordinates of k are in the reciprocal axes of the conventional cell."], "values": {"band_gap_eV": 5.35, "gap_type": "indirect", "valence_top_at": "near k = (0.66, −0.33, 0.18)", "conduction_bottom_at": "A", "least_direct_gap_eV": 5.4, "least_direct_gap_at": "A", "band_gap_with_spin_orbit_eV": 5.3, "least_direct_gap_with_spin_orbit_eV": 5.35}, "structure": {"cell": {"a": 5.619, "c": 4.939}, "sites": [["Ca", "1a", 0, 0, 0], ["Mg", "1c", "1/3", "2/3", 0], ["Sn", "1f", "2/3", "1/3", 0.5], ["F", "6l", 0.0376, 0.3654, 0.2215]], "relaxed_in": "r²SCAN", "starting_structure": "a calculated one from the Alexandria database"}, "ground_state": {"method": "r²SCAN", "program": "dft", "energy_above_hull_meV_per_atom": 123, "band_gap_eV": 4.48, "band_gap_with_spin_orbit_eV": 4.44, "magnetic_order": "none"}, "run_times": {"this_property": ["HSE06 single point with band energies, 2 runs (9 atoms, bands at 1 k-point): 9 s (36 k-points) and 24 s (4×4×4 k-mesh) on 16 vCPUs.", "HSE06+SOC single point with band energies (9 atoms, 36 k-points, bands at 1 k-point): 62 s on 16 vCPUs (Intel Xeon).", "Together these used 25 vCPU-minutes."]}}